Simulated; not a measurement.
{"formula": "MnFeAl", "space_group": "P4/nmm", "property": "orbital make-up of the electronic states", "method": {"name": "r²SCAN, with Löwdin's projections of the states", "program": "our DFT code", "known_error": "In our tests on 61 crystals, our DFT code and VASP agreed within 0.05 eV on a centre and 1 point on a share nine times in ten, but another choice of orbitals often changes a share by 10 to 60% of itself, and typically moves a centre by 0.1 eV, or by 0.3 for an early metal's d and 0.7 for a metal's p."}, "notes": ["Our DFT code projects the states on free atoms' orbitals, made orthogonal by Löwdin's method, and our own script averages over energy, so counts and shares are approximate.", "A shell's centre is the mean energy of the middle 80% of its filled states, over all its element's atoms, and its marks are the means around their 10% and 90% points. Its count includes its share of the bonds, so a formally empty shell has one too.", "Energies are from the Fermi level, and states are counted down to −12 eV, or −17 for Al 3p. A shell may have gaps between its marks, so its centre is a mean and needn't be a level. Weight in a distant band can pull a mark far out, and the centre too.", "Densities of states are of both spins, and are converged to about 5%, except beside narrow peaks and in dips. Those at the Fermi level are averaged over about 0.1 eV, so beside a steep edge they take in its tail.", "The rest of the states lies in shells that aren't named, such as most elements' outer s, or in no orbital, as between the atoms. Most metals' empty p shells aren't projected on, so their neighbours' counts and shares take in part of that weight.", "The remaining notes are on the crystal's structure and ground state.", "r²SCAN puts the magnetic metals Cr, Fe and Co too low in energy beside many of their compounds, so one that has been made can seem unstable, most of all where that element is among its competing phases.", "r²SCAN can give a metal moments that are too large, or that the real one lacks, and can choose the wrong order.", "r²SCAN's large moments on Mn made several metals' volumes over 5% too large in our tests."], "values": {"filled_shells": {"Mn 3d": {"electrons_per_atom": 5.6, "centre_eV": -3.27, "lower_mark_eV": -4.6, "upper_mark_eV": -1.1}, "Fe 3d": {"electrons_per_atom": 6.8, "centre_eV": -2.58, "lower_mark_eV": -4.6, "upper_mark_eV": -0.8}, "Al 3p": {"electrons_per_atom": 2.7, "centre_eV": -3.79, "lower_mark_eV": -7.3, "upper_mark_eV": -1.0}}, "states_at_the_fermi_level_per_eV_per_atom": 0.51, "mean_states_per_eV_per_atom_in_ranges_from_the_fermi_level": {"−1.5 to 0 eV": 0.69, "−0.3 to 0 eV": 0.63, "0 to 0.3 eV": 0.4, "0 to 1.5 eV": 0.79}, "shares_at_the_fermi_level_percent": {"Mn 3d": 36, "Fe 3d": 34, "Al 3p": 15, "the rest": 15}, "states_at_the_fermi_level_per_eV_per_atom_of_its_element": {"Mn 3d": 0.54, "Fe 3d": 0.52, "Al 3p": 0.23}}, "structure": {"origin_choice": 2, "cell": {"a": 3.005, "c": 8.894}, "sites": [["Mn", "2c", 0.25, 0.25, 0.0848], ["Fe", "2c", 0.25, 0.25, 0.4309], ["Al", "2c", 0.25, 0.25, 0.7292]], "relaxed_in": "r²SCAN", "starting_structure": "a calculated one from the Alexandria database"}, "ground_state": {"method": "r²SCAN", "program": "our DFT code", "energy_above_hull_meV_per_atom": 45, "magnetic_order": "antiferromagnetic"}, "notes_on_the_results": {"notes": ["Within 1.5 eV of the Fermi level the density of states, per eV and atom and averaged over about 0.1 eV, is highest (1.13) at +1.35 eV. Within 1.5 eV of the Fermi level it is lowest (0.42) at +0.15 eV."]}, "run_times": {"this_property": ["Our DFT code, r²SCAN single point with density of states (12 atoms, 432 k-points, 1,936-point k-mesh for the density of states, spin-polarised): 39 s on 16 vCPUs (AMD EPYC)."]}}